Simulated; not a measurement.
{"formula": "Y4CoIn3", "space_group": "P4/mmm", "property": "relaxed structure and formation energy", "method": {"name": "r²SCAN", "program": "dft", "known_error": "On magnetic metals in our tests, it missed measured formation enthalpies by 0.08 eV per atom and volumes by 2% on average. Its competing phases and elements may have used any of our builds. Put on one zero, their energies agreed within 0.13 meV per atom in nine of ten, but about one magnetic run in fifty ended in another state."}, "notes": ["A learned potential took the relaxation's first steps, and DFT finished it. No distortion of lower symmetry was looked for, except any that an order of spins or orbitals brings, so the crystal may be unstable against one.", "The hull is built from a list of measured and predicted phases of these elements, in the same method. Most of those were relaxed by a learned potential and then loosely by DFT, which in a few left the potential's cell as it was.", "In our tests the cohesive energies of 22 transition metals missed by 0.4 eV per atom on average, and a compound carries its elements' errors in proportion.", "The states at the Fermi level are averaged over about 0.1 eV.", "A label such as Y1 counts that element's sites, in the structure's order.", "The formation energy is relative to hcp Y (ferromagnetic in r²SCAN, unlike the real metal; the moments lower that metal by about 40 meV per Y atom), ferromagnetic fcc Co (lower in r²SCAN than its usual form) and tetragonal In.", "Our list of phases has no other structure of this formula, so none was compared.", "r²SCAN puts the magnetic metals Cr, Fe and Co too low in energy beside many of their compounds, so one that has been made can seem unstable, most of all where that element is among its competing phases. In our tests, the formation energies of CoSb, Co₂P, Zr₂Co, HfCo₂, FeGe, FeSi and Cr₃Si lay about 0.1 to 0.2 eV per atom above measured ones, but those of Pt's alloys with Cr or Fe (CrPt₃, FePt, FePt₃ and Fe₃Pt) lay about as far below.", "r²SCAN can give a metal moments that are too large, or that the real one lacks, and can choose the wrong order."], "structure": {"cell": {"a": 3.519, "c": 16.035}, "sites": [["Y", "2g", 0, 0, 0.1016], ["Y", "2g", 0, 0, 0.3663], ["Co", "1c", 0.5, 0.5, 0], ["In", "1d", 0.5, 0.5, 0.5], ["In", "2h", 0.5, 0.5, 0.2342]], "relaxed_in": "r²SCAN", "before_relaxation": {"source": "a calculated one from the Alexandria database", "space_group": "P4/mmm", "cell": {"a": 3.528, "c": 15.93}, "sites": [["Y", "2g", 0, 0, 0.1013], ["Y", "2g", 0, 0, 0.3667], ["Co", "1c", 0.5, 0.5, 0], ["In", "1d", 0.5, 0.5, 0.5], ["In", "2h", 0.5, 0.5, 0.2351]]}}, "values": {"formation_energy_eV_per_atom": -0.512, "energy_above_hull_meV_per_atom": 16, "cohesive_energy_eV_per_atom": 4.06, "band_gap_eV": 0.0, "states_at_fermi_level_per_eV_per_atom": 0.36, "unenhanced_sommerfeld_coefficient_mJ_per_K2_per_mol_of_atoms": 0.85, "density_g_per_cm3": 6.35, "volume_Å3_per_atom": 24.82, "magnetic_order": "ferromagnetic", "kind_of_order_is_decided_in_this_method": true, "net_moment_μB_per_formula_unit": 0.65, "dimensions_of_bonding": 3, "is_polar": false, "nearest_neighbours_Å": {"Y–Co": 2.97, "Y–In": 3.27}, "neighbours": {"Y1": "4 Co at 2.97 Å, 5 Y (1 at 3.26 and 4 at 3.52 Å) and 4 In at 3.27 Å", "Y2": "8 In (4 at 3.27 and 4 at 3.28 Å) and 4 Y at 3.52 Å [cuboctahedron]", "Co": "8 Y at 2.97 Å [cube]", "In1": "8 Y at 3.28 Å and 4 In at 3.52 Å [cuboctahedron]", "In2": "8 Y at 3.27 Å and 4 In at 3.52 Å"}, "shortest_distances_of_other_pairs_Å": {"Co–Co": 3.52, "Co–In": 3.76}, "lowest_mixture_of_other_formulas": [{"formula": "Y3In2", "space_group": "I4/mcm", "share_of_atoms": 0.568, "formation_energy_eV_per_atom": -0.592, "structure_is_by_analogy": true}, {"formula": "YIn", "space_group": "Cmcm", "share_of_atoms": 0.295, "formation_energy_eV_per_atom": -0.621, "structure_is_by_analogy": true}, {"formula": "YCo11", "space_group": "I4_1/amd", "share_of_atoms": 0.136, "formation_energy_eV_per_atom": -0.06, "structure_is_from": "our own calculations"}], "energy_above_that_mixture_meV_per_atom": 16}, "notes_on_the_results": {"notes": ["The YIn in the mixture lies 17 meV per atom below a measured form, which is in space group Pm-3m (COD 1539397)."]}, "run_times": {"relaxation_and_ground_state": ["The learned potential PET-OMat, first guess at the structure, which DFT may not use (8 atoms): 12 s on 4 vCPUs (AMD EPYC).", "r²SCAN single point, 4 runs (8 atoms): from 12 s (50 k-points, spin-polarised) to 47 s (484 k-points, spin-polarised) on 4 vCPUs (AMD EPYC), summing to 97 s.", "r²SCAN single point, 8 runs (spin-polarised): from 12 s (16 atoms, 128 k-points, light settings) to 80 s (32 atoms, 64 k-points, light settings) on 16 vCPUs (AMD EPYC), summing to 4.0 min.", "r²SCAN relaxation, 3 runs (spin-polarised): from 18 s (8 atoms, 256 k-points, 6 steps) to 23 s (8 atoms, 484 k-points, 5 steps) on 16 vCPUs (AMD EPYC), summing to 61 s.", "r²SCAN single point with band energies (8 atoms, 484 k-points, bands at 130 k-points, spin-polarised): 19 s on 16 vCPUs (Intel Xeon).", "Together these used 92 vCPU-minutes."]}}